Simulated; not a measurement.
{"formula": "BaNpTcO6", "space_group": "P312", "property": "refractive index and optical absorption", "method": {"name": "r²SCAN by independent particles, moved to HSE06's gap, without excitons, local fields, phonons or spin–orbit coupling", "program": "dft", "known_error": "We have no test on magnets, and in our tests on 54 other crystals with direct gaps over 1.2 eV, it missed the refractive index measured below the gap by 3% on average."}, "notes": ["In a magnet one shift for all transitions is crude, and those within an ion's own shell, which colour many such crystals, are missing. With Np, spin–orbit coupling could lower the edge by anything from almost nothing to about 1.2 eV, and no value from this spectrum is corrected for that. If p, d or f levels of Np form a band edge, spin–orbit coupling mixes them, which can brighten a weak or forbidden transition, though not one that parity forbids, and can shrink the spread between polarisations. r²SCAN misplaces the f levels of Np, so the transitions from or to them are unreliable.", "Spin–orbit coupling, which is left out, splits a partly filled f shell, and may change the gap and this spectrum markedly.", "The onsets share the error of HSE06's gap. We have no test on such magnets, and in our tests on four magnetic dioxides of actinides HSE06 missed the measured gap by 0.3 eV on average.", "The remaining notes are on the crystal's structure and ground state.", "A partly filled 5f shell has several states in r²SCAN, and a calculation can end in one that is up to 0.1 eV per atom above the lowest, with another gap and another ranking of the magnetic orders.", "The ground state's moments on neptunium are the spins alone, without the orbital moments that spin–orbit coupling brings. The real moments on neptunium, and their order, may be quite different, or they may vanish.", "r²SCAN puts the filled 5f levels of neptunium too high and the empty ones too low, so the real gap may be much wider than r²SCAN's, as it was by 1.5 to 2 eV in our tests of three dioxides.", "With spin–orbit coupling a gap in r²SCAN is usually too narrow, so it needn't be nearer the real one than the gap without.", "r²SCAN can choose the wrong magnetic order, or give one to a crystal that really has none."], "structure": {"cell": {"a": 5.443, "c": 5.77}, "sites": [["Ba", "1a", 0, 0, 0], ["Np", "1d", "1/3", "2/3", 0.5], ["Tc", "1f", "2/3", "1/3", 0.5], ["O", "6l", 0.3761, 0.0095, 0.3086]], "relaxed_in": "r²SCAN", "starting_structure": "a calculated one from the Alexandria database"}, "values": {"refractive_index_at_long_wavelengths": 2.2, "electronic_permittivity": 4.85, "refractive_index_at_589_nm": 2.41, "refractive_index_at_589_nm_by_polarisation": {"across c": 2.57, "along c": 2.04}, "birefringence_at_long_wavelengths": 0.337, "birefringence_at_589_nm": 0.525, "abbe_number": null, "onset_of_direct_absorption_at_1_per_μm_eV": 2.42, "onset_above_band_gap_eV": 0.03, "onset_of_direct_absorption_at_10_per_μm_eV": 2.56, "direct_absorption_at_589_nm_per_μm": 0, "efficiency_of_an_ideal_solar_cell_0.5_μm_thick_by_direct_absorption_percent": 13.7}, "ground_state": {"method": "r²SCAN", "program": "dft", "energy_above_hull_meV_per_atom": 53, "magnetic_order": "antiferromagnetic"}, "notes_on_the_results": {"notes": ["Every transition is moved up by 1.19 eV, which makes the least direct gap 2.42 eV, as in HSE06. The band gap in HSE06 is 2.39 eV, and without phonons nothing is absorbed between the two.", "The transition across r²SCAN's least direct gap is weak: its Kane energy 2|p|²/m is 0.02 eV, as a mean over polarisations (0.02 across c and 0.00 along c). Several states lie at each end, and the Kane energy is summed over those at one end. The first transition at that point whose mean Kane energy is 1 eV or more lies 1.10 eV higher.", "Some polarisation reaches 1 per μm at 2.42 eV, and at 2.56 eV all of them do, a spread of 0.14 eV. By axis, it is first reached at 2.42 eV across c and 2.56 eV along c.", "Up to 9 eV, the mean ε₂, smoothed by 0.1 eV, has 5 peaks, of which the lowest in energy and the most prominent are 2.5 at 2.7 eV, 3.2 at 3.6 eV, 4.4 at 5.3 eV and 4.6 at 6.1 eV.", "The mean index rises by 0.5135 from 656 to 486 nm, for an Abbe number of 2.7, which doesn't count, since the crystal absorbs at or near those wavelengths.", "Sunlight (AM1.5G) offers 7.7 mA/cm² above the band gap of 2.39 eV, of which a film 500 nm thick on a mirror, with no reflection at its front, absorbs 7.2. With only the radiative loss of a perfect absorber with that gap, a film's efficiency would be 13.7%."]}, "run_times": {"this_property": ["HSE06 single point, 2 runs (18 atoms, 32 k-points, spin-polarised): 1.9 to 3.9 min each on 16 vCPUs (Intel Xeon).", "PBEsol+U single point, 2 runs (18 atoms, 12 k-points, spin-polarised): 13 to 16 s each on 4 vCPUs (Intel Xeon).", "PBEsol+U search for the lowest filling of the orbitals (18 atoms, 12 k-points, spin-polarised, light settings): 16 s on 4 vCPUs (AMD EPYC).", "r²SCAN single point with independent-particle optics, 2 runs (18 atoms, 196 k-points, spin-polarised): 36 s (1 k-point for the optics, 69 empty bands) and 14 min (105 empty bands, k·p interpolation between the k-points) on 16 vCPUs (Intel Xeon).", "Together these used 5.5 vCPU-hours."]}}